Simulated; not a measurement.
{"formula": "Ba2HfO2S2", "space_group": "I4/mmm", "property": "elastic stiffness", "method": {"name": "r²SCAN, from the stresses under strains of about 1% with the atoms relaxed, at 0 K", "program": "dft", "known_error": "In our tests of r²SCAN on semiconductors and insulators without moments, the bulk modulus was typically 6% from the measured one (167 crystals), and the shear modulus 4%, mostly too high (57)."}, "notes": ["The constants are the independent ones, in Voigt's notation, with x along a and y in the plane of a and b.", "The first three moduli are a polycrystal's, as Hill's means of Reuss's and Voigt's bounds, and they give the sound speeds and the Debye temperature. The hydrostatic bulk modulus is a single crystal's, in the limit of zero pressure. The minimum conductivity is Cahill's estimate of what vibrations alone would carry in the same solid fully disordered, at high temperature, and isn't the crystal's.", "An elastically stable crystal can still have unstable vibrations.", "The values leave out spin–orbit coupling.", "The remaining notes are on the crystal's structure and ground state.", "The gap in r²SCAN is typically 20 to 30% too narrow, by our tests.", "With spin–orbit coupling a gap in r²SCAN is usually too narrow, so it needn't be nearer the real one than the gap without."], "values": {"bulk_modulus_GPa": 80.3, "shear_modulus_GPa": 48.9, "young_modulus_GPa": 122, "poisson_ratio": 0.25, "elastically_stable": true, "elastic_constants_GPa": {"C11": 182, "C12": 89.8, "C13": 27.1, "C33": 114, "C44": 30.4, "C66": 99.1}, "density_g_per_cm3": 6.2, "hydrostatic_bulk_modulus_GPa": 75.4, "bulk_modulus_bounds_GPa": [75.4, 85.1], "shear_modulus_bounds_GPa": [43.5, 54.2], "universal_anisotropy_index": 1.4, "bulk_over_shear_modulus": 1.64, "young_moduli_along_x_y_z_GPa": [135, 135, 109], "linear_compressibilities_along_x_y_z_per_TPa": [2.95, 2.95, 7.34], "longitudinal_sound_speed_km_per_s": 4.84, "transverse_sound_speed_km_per_s": 2.81, "mean_sound_speed_km_per_s": 3.11, "debye_temperature_K": 336, "minimum_lattice_thermal_conductivity_W_per_m_K": 0.76}, "structure": {"cell": {"a": 4.314, "c": 15.804}, "sites": [["Ba", "4e", 0, 0, 0.3682], ["Hf", "2a", 0, 0, 0], ["O", "4c", 0, 0.5, 0], ["S", "4e", 0, 0, 0.1627]], "relaxed_in": "r²SCAN", "starting_structure": "a calculated one from the Alexandria database"}, "ground_state": {"method": "r²SCAN", "program": "dft", "energy_above_hull_meV_per_atom": 87, "magnetic_order": "none"}, "run_times": {"this_property": ["r²SCAN relaxation in a fixed cell for the elastic constants, 2 runs (7 atoms, 147 k-points, 4 steps): 8 to 9 s each on 16 vCPUs (AMD EPYC).", "r²SCAN relaxation in a fixed cell for the elastic constants, 3 runs (7 atoms, 147 k-points): from 11 s (2 steps) to 22 s (4 steps) on 4 vCPUs (AMD EPYC), summing to 52 s.", "Together these used 8.0 vCPU-minutes."]}}